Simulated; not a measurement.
{"material": "amorphous Ge₂₇In₁₉Te₅₄", "family": "selector and phase-change alloys", "design": {"base": "Te", "second": "In", "second_percent": 19, "third": "Ge", "third_percent": 27, "fourth": null, "fourth_percent": 0}, "nominal_atomic_percent": {"Ge": 27.0, "In": 19.0, "Te": 54.0}, "method": "One cell of this glass, which learned potentials quenched from the melt and DFT then relaxed. One cell's values scatter about the glass's. The melts were cooled under a load, which was chosen to bring six trial glasses near their measured densities. So fast a quench leaves more disorder than a real glass has, and the composition may really crystallise or unmix. VASP then calculated the cells in r²SCAN+rVV10 at one k-point, without spin. A cell counts as relaxed if no force is over 0.15 eV/Å. A learned potential proposes how the ions follow a strain or a field, and directions in which it slides are pinned. That can leave one cell's modulus a fifth too high. The moduli are Voigt's averages, an upper bound. Neighbours are counted within 0.4 Å of the sum of their covalent radii but not across four-membered rings, and their means are over the atoms. The mean bond length averages each kind of bond's median. The formation energy is from the elements' crystals and molecules, whose runs had their own cutoff and k-meshes, with no correction. The electrons' responses are plain r²SCAN's. The spectrum is of independent electrons on a finer mesh, with the empty bands raised by HSE06's shift. Tauc's line is fitted where α is 100,000 to 400,000 per cm. The index is at 1550 nm, from that spectrum alone. The index leaves out the defects' absorption, below the Tauc gap or under 0.25 eV in r²SCAN. A nearly gapless cell's index can be a fifth from the others'.", "check_against_measurements": {"summary": "Against measurements on chalcogenide films and glasses, this method's mean error, and its root-mean-square error in a change, were: density 3% low and 4% (32 cases, and 1 with no value); Young's modulus 14% low and 20% (32 cases); index 7% high and 11% (18 cases); dielectric constant κ 4% high and 24% (8 cases, and 2 with no value); Tauc gap 22% low and 29% (27 cases). Over amorphous materials of all sorts, they were 1% high and 2% for 50 bond lengths, and 1% high and 13% for 53 coordination numbers. Between like materials the Tauc gap did no better than predicting no change. There were too few cases to judge dielectric constant κ. No formation energy or thermal conductivity was compared.", "properties": {"density": {"bar": "met", "least_change_taken_as_resolved": "10%"}, "Young's modulus": {"bar": "missed, with an error in a change of 20%, against a bar of 13% and 44% for predicting no change", "least_change_taken_as_resolved": "22%"}, "refractive index": {"bar": "missed, with an error in a change of 11%, against a bar of 3.5% and 22% for predicting no change", "least_change_taken_as_resolved": "13%"}, "mean bond length": {"bar": "missed, with an error in a change of 2.7% among films, against a bar of 2% and 22% for predicting no change", "least_change_taken_as_resolved": "4%"}, "mean coordination number": {"bar": "missed, with an error in a change of 13% (15% among films), against a bar of 10% and 69% for predicting no change", "least_change_taken_as_resolved": "17%"}}, "failed": {"Tauc gap, between like materials": "an error in a change of 29%, against a bar of 9% and 24% for predicting no change"}}, "atoms_in_the_cell": {"Ge": 28, "In": 20, "Te": 56}, "density_g_per_cm3": 5.677, "youngs_modulus_gpa": 27.759, "mean_coordination": 3.288, "mean_bond_length_angstrom": 2.81, "formation_energy_ev_per_atom": -0.102, "refractive_index": 4.227, "tauc_gap_ev": 0.407, "bulk_modulus_gpa": 22.974, "shear_modulus_gpa": 10.688, "hse06_gap_between_levels_at_gamma_ev": 0.563, "failures": ["It gave no response to a field. Its ε∞ was very uneven or far too large, as a level in the gap can make it, and is left out."], "structure_from_the_learned_potential": {"cubic_cell_side_angstrom": 14.917, "positions_angstrom": {"Ge": [[8.651, 0.572, 14.079], [11.067, 4.113, 12.26], [13.443, 4.034, 13.312], [13.651, 9.895, 7.511], [14.611, 12.225, 0.459], [4.358, 6.124, 2.044], [1.127, 12.251, 2.566], [1.19, 5.04, 0.685], [11.296, 5.259, 4.014], [6.89, 9.003, 1.174], [6.715, 11.867, 9.287], [3.391, 5.346, 9.314], [5.539, 9.133, 10.364], [8.684, 13.68, 1.069], [7.366, 6.682, 4.678], [5.416, 14.205, 0.511], [13.681, 3.386, 7.052], [12.136, 12.318, 0.392], [8.84, 2.337, 4.414], [2.408, 0.918, 8.374], [9.978, 10.614, 7.234], [0.798, 8.949, 2.187], [4.8, 3.357, 1.018], [11.499, 3.874, 8.196], [10.03, 10.47, 13.285], [6.179, 12.691, 11.847], [0.248, 10.274, 5.62], [6.026, 10.806, 7.156]], "In": [[11.88, 13.333, 4.399], [12.707, 7.964, 14.281], [8.421, 13.705, 5.404], [2.131, 11.308, 8.897], [8.687, 4.713, 0.821], [12.296, 0.933, 11.139], [7.077, 6.33, 12.1], [11.718, 8.727, 3.932], [14.432, 5.202, 10.254], [1.468, 1.359, 0.665], [4.579, 9.792, 14.842], [0.165, 5.757, 4.526], [14.297, 14.068, 5.854], [7.809, 5.54, 8.588], [13.336, 13.292, 10.607], [2.57, 13.022, 13.005], [13.641, 10.71, 11.538], [5.082, 14.664, 6.536], [6.284, 1.51, 10.036], [5.319, 3.354, 5.955]], "Te": [[0.111, 10.037, 13.975], [5.681, 12.365, 5.032], [11.74, 5.9, 9.836], [11.979, 8.059, 6.702], [5.244, 5.794, 7.346], [4.302, 6.812, 11.44], [2.623, 7.671, 0.575], [10.443, 1.779, 9.242], [7.475, 10.396, 13.014], [3.502, 12.305, 0.957], [6.597, 4.13, 3.572], [0.298, 14.771, 3.077], [13.55, 3.201, 4.504], [9.864, 11.334, 4.578], [0.621, 5.157, 7.609], [6.528, 6.562, 0.016], [0.154, 14.331, 13.829], [10.858, 12.931, 13.076], [3.644, 2.738, 10.151], [1.757, 8.347, 4.732], [10.257, 6.129, 13.845], [14.503, 1.077, 8.008], [13.588, 7.005, 2.272], [1.306, 13.545, 10.338], [10.84, 10.059, 0.914], [8.21, 14.654, 11.539], [8.795, 13.057, 8.219], [2.803, 3.459, 14.0], [14.044, 3.089, 0.831], [14.676, 2.55, 11.462], [4.721, 13.671, 9.16], [3.1, 1.625, 5.745], [8.153, 7.94, 10.03], [3.621, 10.548, 12.167], [9.699, 4.793, 6.479], [7.779, 9.006, 6.583], [7.067, 2.751, 14.337], [1.755, 12.335, 6.173], [11.343, 14.357, 1.786], [12.612, 12.255, 7.894], [10.486, 3.225, 2.408], [11.08, 1.627, 13.746], [3.978, 9.325, 7.975], [9.433, 7.194, 2.925], [10.755, 0.631, 5.748], [14.9, 6.27, 12.9], [4.573, 0.056, 12.971], [13.601, 10.962, 3.628], [7.926, 3.884, 10.89], [11.418, 8.939, 11.669], [5.451, 8.22, 3.468], [3.977, 0.96, 2.053], [0.226, 9.138, 9.537], [2.413, 4.527, 3.228], [7.17, 1.604, 7.219], [7.552, 0.268, 3.063]]}}, "structure_relaxed_by_dft": {"cubic_cell_side_angstrom": 14.973, "positions_angstrom": {"Ge": [[8.753, 0.463, 14.216], [10.433, 3.718, 11.553], [13.303, 3.818, 13.522], [13.606, 9.886, 7.547], [14.747, 12.082, 0.465], [4.022, 6.123, 2.109], [1.501, 11.842, 2.287], [0.794, 5.157, 0.853], [11.455, 5.193, 3.856], [6.871, 8.887, 1.191], [6.764, 12.127, 9.418], [3.443, 5.709, 9.387], [5.597, 9.252, 10.538], [8.97, 13.643, 1.256], [7.382, 6.372, 4.684], [5.647, 0.303, 0.202], [13.752, 3.313, 7.008], [12.251, 12.277, 0.55], [8.873, 2.336, 4.356], [2.439, 1.108, 8.508], [9.992, 10.644, 7.17], [0.862, 9.227, 2.505], [4.772, 3.953, 0.776], [11.554, 3.865, 8.112], [10.139, 10.493, 13.354], [6.309, 12.59, 11.972], [0.228, 10.33, 5.724], [6.051, 10.866, 7.383]], "In": [[12.047, 13.521, 4.592], [12.514, 7.826, 14.367], [8.446, 13.764, 5.489], [1.974, 11.22, 9.019], [8.761, 4.846, 0.879], [12.467, 0.691, 11.172], [7.711, 6.686, 12.283], [11.721, 8.743, 3.876], [14.446, 5.12, 10.418], [1.955, 1.652, 14.72], [4.568, 9.76, 14.901], [14.954, 6.055, 4.755], [14.582, 14.301, 5.494], [7.845, 5.545, 8.615], [13.526, 13.155, 10.57], [2.756, 12.962, 13.192], [13.623, 10.644, 11.632], [5.09, 14.799, 6.569], [6.079, 1.43, 10.167], [5.383, 3.408, 6.083]], "Te": [[14.9, 9.862, 14.053], [5.726, 12.414, 5.23], [11.751, 5.827, 9.814], [11.928, 8.059, 6.709], [5.293, 5.927, 7.331], [4.608, 6.922, 11.535], [2.511, 7.842, 0.727], [10.522, 1.815, 9.39], [7.543, 10.421, 13.103], [3.791, 12.35, 0.989], [6.475, 4.047, 3.544], [1.295, 14.34, 3.163], [13.65, 3.075, 4.477], [9.973, 11.518, 4.516], [0.525, 5.179, 7.691], [6.521, 6.488, 14.916], [0.236, 14.163, 13.916], [11.072, 12.911, 13.24], [3.579, 3.086, 10.144], [1.877, 8.492, 4.919], [10.3, 5.814, 13.655], [14.622, 1.022, 7.969], [13.35, 6.729, 2.335], [1.388, 13.57, 10.381], [10.865, 10.001, 0.965], [8.125, 14.639, 11.679], [8.941, 13.075, 8.353], [2.756, 4.332, 13.953], [14.426, 2.738, 0.794], [14.719, 2.471, 11.559], [4.686, 13.864, 9.2], [3.121, 1.714, 5.808], [8.231, 8.068, 9.823], [3.361, 10.375, 12.283], [9.694, 4.865, 6.517], [7.73, 9.142, 6.457], [7.145, 2.604, 14.45], [1.716, 12.337, 6.361], [11.566, 14.453, 1.846], [12.603, 12.252, 7.924], [10.556, 3.146, 2.299], [11.021, 1.724, 13.55], [4.007, 9.381, 8.161], [9.383, 7.053, 2.929], [10.644, 0.7, 5.815], [14.742, 6.258, 13.045], [4.066, 0.491, 12.894], [13.661, 10.955, 3.706], [7.651, 3.976, 11.02], [11.402, 8.876, 11.713], [5.467, 7.957, 3.458], [3.892, 1.501, 1.874], [0.122, 9.036, 9.559], [2.157, 4.692, 3.346], [7.209, 1.611, 7.371], [7.575, 0.229, 3.013]]}}, "run_times": ["melt and quench on a learned NEP in LAMMPS, and an anneal on PET-MAD-S 1.6, 6 runs (96 to 104 atoms): 1,259 to 1,650 s each on 4 vCPUs (AMD EPYC).", "r²SCAN+rVV10 relaxation in VASP, 6 runs (96 to 104 atoms): 825 to 2,015 s each on 16 vCPUs (AMD EPYC, Intel Xeon).", "r²SCAN response to a field in VASP, 3 runs (96 to 104 atoms): 1,168 to 2,622 s each on 16 vCPUs (AMD EPYC, Intel Xeon).", "r²SCAN+rVV10 force constants in VASP, 3 runs (96 to 104 atoms): 840 to 926 s each on 16 vCPUs (AMD EPYC).", "r²SCAN+rVV10 elastic constants in VASP, 6 runs (96 to 104 atoms): 775 to 2,302 s each on 16 vCPUs (AMD EPYC, Intel Xeon).", "HSE06 levels in VASP, 4 runs (96 to 104 atoms): 204 to 273 s each on 16 vCPUs (AMD EPYC, Intel Xeon).", "r²SCAN optical spectrum in VASP, 4 runs (96 to 104 atoms): 396 to 1,049 s each on 16 vCPUs (AMD EPYC, Intel Xeon).", "r²SCAN response to a field in VASP, with no result: 136 s on 16 vCPUs (AMD EPYC)."]}